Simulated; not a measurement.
{"formula": "Cs2HfF6", "space_group": "P-3m1", "property": "point defect", "of": {"defect": "O on F's site"}, "method": {"name": "r²SCAN supercell at one k-point, searched from several starting structures in PBEsol, corrected for its size, and set against HSE06's band edges", "program": "VASP 6.6.1, with our DFT code for the band edges and the permittivity, and pydefect 0.10.1 for the correction", "known_error": "Twenty-four acceptors' levels were 0.26 eV from measured ones on average, and mostly too deep; formation energies were 0.5 eV off for Schottky and Frenkel pairs, nearly all in halides, and a like calculation of neutral oxygen vacancies was 0.8 eV off."}, "notes": ["Charges from +3 to −1 were calculated, in a supercell of 54 atoms whose images lie 10.0 Å apart. There, at one mean-value k-point, away from Γ, VASP relaxed 16 defect structures with PBEsol, and then, with r²SCAN, the best at each charge that the defect held. A relaxation stops, often at its first step in the second functional, once it is predicted to gain under 4 meV more in the first or 8 meV in the second, and that gain is counted. One that runs out of steps may have up to 50 meV left. The size correction (after Kumagai and Oba) uses a static permittivity of 7.2 to 7.5 by axis.", "The band edges are HSE06's, by our DFT code, 9.6 eV apart. Aligned by the mean electrostatic potential, HSE06's valence-band top lies 1.04 eV below r²SCAN's, and its conduction-band bottom 0.27 eV above r²SCAN's, whose gap is 8.27 eV with the supercell's settings. These values leave out spin–orbit coupling, which narrows the ground state's gap by 0.06 eV. Unless it is said below, a deep level stays put while those edges move, so its depth changes by that edge's shift.", "Only the nearest neighbours are listed, so longer bonds may be left out.", "The remaining notes are on the crystal's structure and ground state.", "The gap of a halide in r²SCAN is typically 25 to 35% too narrow, by our tests."], "caution": "Some of these results are doubtful; see the notes after them.", "values": {"stable_charges": null, "transition_levels": null, "formation_energy_with_fermi_level_at_valence_band_top_eV": null, "formation_energy_with_fermi_level_in_mid_gap_eV": null}, "structure": {"cell": {"a": 6.382, "c": 4.982}, "sites": [["Cs", "2d", "1/3", "2/3", 0.3033], ["Hf", "1a", 0, 0, 0], ["F", "6i", 0.1514, 0.8486, 0.7778]], "relaxed_in": "r²SCAN", "starting_structure": "a measured one from the Crystallography Open Database"}, "ground_state": {"method": "r²SCAN", "program": "our DFT code", "energy_above_hull_meV_per_atom": 0, "magnetic_order": "none"}, "notes_on_the_results": {"notes": ["The defect's levels aren't settled, since at a charge of +3 the whole cell rearranged.", "The study goes on without counting those runs of the defect, so none of the numbers below is settled. As the Fermi level rises through the gap, the defect's charge goes from +2 to +1, then 0, then −1. (+2/+1) lies 1.29 eV above the valence-band top and 8.28 eV below the conduction-band bottom. (+1/0) lies 2.21 eV above the valence-band top and 7.37 eV below the conduction-band bottom. (0/−1) lies 4.57 eV above the valence-band top and 5.00 eV below the conduction-band bottom.", "At a charge of −1, it has 1 Hf at 1.87 Å, where F had 1 Hf at 2.01 Å. At a charge of 0, with one unpaired electron and 90% of the atoms' spin on one O, it has 1 Hf at 2.07 Å, where F had 1 Hf at 2.01 Å. At a charge of +1, it has 1 F at 1.50 Å and 1 Hf at 2.10 Å, where F had 1 Hf at 2.01 Å, and lies 0.7 Å off the site, and one F atom has moved 1.5 Å towards the defect's site. At a charge of +2, with one unpaired electron and 69% of the atoms' spin on one O, it has 1 F at 1.38 Å, where F had 1 Hf at 2.01 Å (of which 1 Hf is now 2.40 Å away), and lies 1.8 Å off the site, and one F atom has moved 1.6 Å towards the defect's site.", "Formation energy, not settled: 1.57 eV with the Fermi level in mid-gap (−1.71 eV at the valence-band top and −3.22 eV at the conduction-band bottom), under the conditions of growth that favour the defect most, with chemical potentials, counted from the elements at 0 K, of −1.10 eV for O and −3.21 eV for F, in equilibrium with O₂ gas at 1000 K and 1 bar, solid CsF from the Materials Project and solid HfO₂ from the Materials Project. Where the energy is below zero, the defect would form until it had moved the Fermi level.", "At a charge of 0 the defect can capture an electron from the conduction-band bottom, which frees 5.00 eV. Its luminescence isn't settled, since its levels aren't, so these numbers are only for information. The atoms then move, by 5.5 amu^½ Å in mass-weighted distance, and give 1.85 eV to phonons, so the emission peaks at 3.15 eV. Of that relaxation, 0.58 eV is the correction for the cell's size, mostly for the ions' polarisation beyond it. The motion and its forces are only those within the cell. By the forces that set off that motion, the phonons' mean energy is 42 meV, and so the Huang–Rhys factor is 44. That makes the band 0.66 eV wide at half its height in the cold, and 0.80 eV at 300 K. The two states' parabolas cross 1.3 eV up, which is the classical barrier to capture without light. Any error in HSE06's gap passes into these energies.", "At a charge of +3 at least one starting structure didn't settle, or rearranged the whole cell, and is left out.", "These further numbers aren't settled. Another state at a charge of +3 isn't counted, since the whole cell rearranged. If it is counted, then by r²SCAN's own states, at +3, +2, +1, 0 and −1, the uncounted state at a charge of +3 misses being stable by 0.30 eV.", "The remaining notes are on the crystal's structure and ground state.", "Learned potentials relaxed some other structures of this formula and put them higher, and DFT didn't calculate them, so one may still be lower."]}, "run_times": {"this_property": ["Our DFT code, r²SCAN single point (9 atoms, 60 k-points): 3 s on 4 vCPUs (Intel Xeon Platinum 8488C).", "Our DFT code, HSE06 single point with band energies (9 atoms, 36 k-points, bands at 2 k-points): 36 s on 16 vCPUs (Intel Xeon).", "Our DFT code, r²SCAN single point with band energies (9 atoms, 150 k-points, bands at 4 k-points): 8 s on 4 vCPUs (Intel Xeon 6975P-C).", "Our DFT code, r²SCAN DFPT Γ-point phonons, permittivity and Born charges with their ground state (9 atoms, 60 k-points, further k-points of its own for the field's response): 32 s on 4 vCPUs (AMD EPYC).", "pydefect, finite-size charge corrections, 21 runs: 2 to 3 s each on 4 vCPUs, summing to 47 s.", "Its runs, timed or not, include those on the perfect crystal, and any on an element, but not those behind its hull of competing phases."]}}